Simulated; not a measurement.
{"formula": "K5VO4F2", "space_group": "Amm2", "property": "relaxed structure and formation energy", "method": {"name": "r²SCAN", "program": "dft", "known_error": "On oxides and halides in our tests, it missed measured formation enthalpies by 0.07 eV per atom and volumes by 1% on average. Its competing phases and elements may have used any of our builds. Put on one zero, their energies agreed within 0.13 meV per atom in nine of ten, but about one magnetic run in fifty ended in another state."}, "notes": ["A learned potential took the relaxation's first steps, and DFT finished it. No distortion of lower symmetry was looked for, except any that an order of spins or orbitals brings, so the crystal may be unstable against one.", "The hull is built from a list of measured and predicted phases of these elements, in the same method. Most of those were relaxed by a learned potential and then loosely by DFT, which in a few left the potential's cell as it was.", "In our tests the cohesive energies of 22 transition metals missed by 0.4 eV per atom on average, and a compound carries its elements' errors in proportion.", "A label such as K1 counts that element's sites, in the structure's order.", "The formation energy is relative to bcc K, bcc V, O₂ molecules and F₂ molecules.", "Our list of phases has no other structure of this formula, so none was compared.", "In a chromate or an alkali metal's vanadate, the gap in r²SCAN can be too wide, as four were by 15 to 23% in our tests."], "values": {"formation_energy_eV_per_atom": -2.525, "energy_above_hull_meV_per_atom": 33, "cohesive_energy_eV_per_atom": 4.36, "band_gap_eV": 4.53, "gap_is_direct": false, "least_direct_gap_eV": 4.56, "density_g_per_cm3": 2.56, "volume_Å3_per_atom": 18.81, "magnetic_order": "none", "dimensions_of_bonding": 3, "is_polar": true, "nearest_neighbours_Å": {"V–O": 1.72, "K–O": 2.58, "K–F": 2.59}, "neighbours": {"K1": "2 O at 2.58 Å and 4 F (2 at 2.60 and 2 at 3.11 Å)", "K2": "2 F at 2.59 and 2.66 Å and 4 O (3 at 2.63 to 2.79 and 1 at 3.19 Å)", "V": "4 O at 1.72 Å [VO₄ tetrahedron]", "O1": "1 V at 1.72 Å and 5 K (1 at 2.58, 2 at 2.77 and 2 at 3.19 Å)", "O2": "1 V at 1.72 Å and 4 K (2 at 2.63 and 2 at 2.79 Å)", "F": "6 K (5 at 2.59 to 2.66 and 1 at 3.11 Å)"}, "shortest_distances_of_other_pairs_Å": {"K–K": 3.32, "K–V": 3.51}, "lowest_mixture_of_other_formulas": [{"formula": "K3VO4", "space_group": "Pnma", "share_of_atoms": 0.667, "formation_energy_eV_per_atom": -2.372, "structure_is_by_analogy": true}, {"formula": "KF", "space_group": "Fm-3m", "share_of_atoms": 0.333, "formation_energy_eV_per_atom": -2.929, "structure_is_from": "the Materials Project"}], "energy_above_that_mixture_meV_per_atom": 33}, "structure": {"cell": {"a": 7.63, "b": 9.573, "c": 6.181}, "sites": [["K", "2a", 0, 0, 0], ["K", "8f", 0.2623, 0.1866, 0.4843], ["V", "2b", 0.5, 0, 0.9856], ["O", "4c", 0.3167, 0, 0.1476], ["O", "4e", 0.5, 0.1444, 0.8205], ["F", "4d", 0, 0.2163, 0.7451]], "relaxed_in": "r²SCAN", "before_relaxation": {"source": "a calculated one from the Alexandria database", "space_group": "Amm2", "cell": {"a": 7.63, "b": 10.015, "c": 6.281}, "sites": [["K", "2a", 0, 0, 0], ["K", "8f", 0.2626, 0.1863, 0.489], ["V", "2b", 0.5, 0, 0.9991], ["O", "4c", 0.3143, 0, 0.1641], ["O", "4e", 0.5, 0.1412, 0.8342], ["F", "4d", 0, 0.2089, 0.7528]]}}, "notes_on_the_results": {"notes": ["No moments survive from a start with parallel spins.", "The band gap is indirect, from the zone-boundary point k = (0, 0.5, 0.5) to the zone-boundary point k = (0.5, 1, 0). The least direct gap lies at Γ. Here k is in the reciprocal axes of the conventional cell."]}, "run_times": {"relaxation_and_ground_state": ["The learned potential PET-OMat, first guess at the structure, which DFT may not use (12 atoms): 6 s on 4 vCPUs (AMD EPYC).", "r²SCAN single point, 2 runs (12 atoms): 24 s (48 k-points, spin-polarised) and 25 s (160 k-points) on 4 vCPUs (Intel Xeon).", "r²SCAN relaxation (12 atoms, 48 k-points, 6 steps): 32 s on 4 vCPUs (Intel Xeon).", "r²SCAN single point with band energies, 2 runs (12 atoms, 48 k-points): 27 s (bands at 27 k-points) and 32 s (bands at 64 k-points) on 4 vCPUs (Intel Xeon).", "Together these used 9.7 vCPU-minutes."]}}